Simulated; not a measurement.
{"property": "migration barrier of a dopant or an impurity", "host": "WSe2", "host_structure": "bulk 2H", "guest": "C", "defect": "interstitial C", "charge": -2, "unpaired_electrons": 0, "choice_of_charge": "A rough first look in r²SCAN tried the charges +4, +2, 0 and −2, and set aside +4, for which it had no lowest form that held its carriers. This one was taken as the lowest of the rest over part of the gap. It needn't be the stable one at a given Fermi level.", "definition": "The highest point of the lowest path that was found on which the guest can travel without end in at least one direction, counted from the defect's lowest form (a form is a relaxed local minimum), at a fixed charge and spin. As for diffusion in equilibrium, the path needn't pass through that form, though a guest that starts there has to get out of it first. The guest may take a host atom's site while that atom stays beside it (within 3.3 Å for the lowest form, unless the path has a lower one, and about 4.7 Å on the way, or 0.3 Å more in the larger cell). It leaves out the energy to form the defect, and any trapping at others.", "method": "Plane-wave PAW DFT in our DFT code, on the host's measured lattice (Schutte et al., 1987, doi:10.1016/0022-4596(87)90057-0), with the supercell fixed and all atoms free, but for one far atom in each layer, whose two coordinates along the layer were fixed to keep the layers in register. Forms were relaxed from many starts and joined by climbing-image elastic bands, in r²SCAN at 420 eV, in 72 sites with one mean-value k-point. The search then went on from its low forms and hops in 192 sites with one mean-value k-point. In all it took 69 relaxations and 45 bands in r²SCAN. r²SCAN's barrier is from single points on the deciding structures, at 520 eV with 2×2×2 k-points. HSE06's adds to each of those the change from r²SCAN to HSE06 in the 72-site cell, where both relaxed the forms and the bands. HSE06 had no search of its own. The barrier has no spin polarisation. Single points at 420 eV, with the searches' k-points, then tested the lowest form and the highest saddle against r²SCAN's triplet and, if that lay under 2.5 eV above, against a start with opposite spins. Warnings about magnetism can come from those. A charged cell has a uniform background, and no correction, which would nearly cancel in a barrier. There is no zero-point, thermal, spin–orbit or added dispersion term.", "known_errors": "Against measured barriers of interstitials, r²SCAN missed 13 in covalent semiconductors, mostly silicon, by 0.11 eV on average (at worst 0.75 too low); 5 of H, Li and He in TiO₂, SnO₂ and In₂O₃ by 0.42 eV on average (at worst 1.15 too low); and 10 loosely measured ones, most in nitrides, by 0.43 eV on average (at worst 1.15 too low). HSE06 did about as well. None was of a halogen or in HfO₂, ZrO₂ or Al₂O₃, and a measured barrier can include trapping or be along a harder direction. The search can miss a lower form or path. A second one, with other random starts and twice the effort, moved 3 of 97 barriers by over 0.1 eV. VASP, on the same structures, came within 0.02 eV of 18 r²SCAN barriers of closed-shell defects in hosts with a gap, on average, and 0.11 at worst.", "doubts": ["Some of these results are doubtful; see the notes after them."], "migration_barrier_eV": {"r2SCAN": null, "HSE06": null}, "why_null": {"r2SCAN": "In r²SCAN, at the saddle, electrons have spread into the host's conduction band, so the defect doesn't hold this charge there.", "HSE06": "In r²SCAN, at the saddle, electrons have spread into the host's conduction band, so the defect doesn't hold this charge there."}, "path": {"about": "Structures and energies here are r²SCAN's as relaxed, before the final single points, and energies count from form A. A letter stands for all of a form's copies by symmetry, and a hop may be taken either way. Up to five of the lowest forms are listed, with those on the path. Other atoms than those named may lie well off their sites.", "forms": {"A": {"r2SCAN_energy_eV": 0.0, "is": "C 0.8 Å from a site of Se, with a displaced Se atom 1.9 Å from it. Nearest to the guest are 1 Se at 1.85 Å and 3 W at 2.11 Å."}, "B": {"r2SCAN_energy_eV": 1.41, "is": "C between the sites. Nearest to the guest are 3 W at 2.06 Å and 6 Se at 2.56 to 2.57 Å."}, "C": {"r2SCAN_energy_eV": 3.79, "is": "C between the sites. Nearest to the guest are 3 Se at 1.91 to 1.95 Å and 1 W at 2.07 Å."}, "D": {"r2SCAN_energy_eV": 4.35, "is": "C between the sites. Nearest to the guest are 1 Se at 1.77 Å."}}, "hops": [{"hop": 1, "between": ["B", "A"], "largest_moves": "C by 2.1 Å and Se by 1.1 Å", "r2SCAN_energies_along_it_eV": [1.41, 1.7, 2.81, 2.91, 2.12, 0.43, 0.0], "is_the_highest": true}], "a_sequence_of_hops_that_repeats": [1, 1], "at_the_highest_saddle": "Nearest to the guest are 1 Se at 1.93 Å and 2 W at 1.95 to 1.99 Å."}, "r2SCAN_as_relaxed_by_sites_in_the_supercell_eV": {"72": 3.15, "192": 2.92, "72, for the larger cell's form and saddle": 3.15}, "structures": {"about": "The cells are the host's measured ones. The atoms are those within 4.5 Å of the guest, in Å from it, as r²SCAN relaxed them. The saddle needn't lie beside the lowest form.", "space_group": "P6_3/mmc (194)", "conventional_cell_ang": [[3.282, 0.0, 0.0], [-1.641, 2.842, 0.0], [0.0, 0.0, 12.96]], "supercell_ang": [[13.128, 0.0, 0.0], [-6.564, 11.369, 0.0], [0.0, 0.0, 25.92]], "lowest_form": ["C 0.00 0.00 0.00", "Se 0.00 0.00 -1.85", "W 1.58 -0.92 1.05", "W 0.00 1.83 1.05", "W -1.58 -0.92 1.05", "Se 0.00 0.00 2.81", "Se 1.58 2.77 -0.70", "Se 3.18 -0.02 -0.70", "Se -1.58 2.77 -0.70", "Se 1.61 -2.76 -0.70", "Se -3.19 -0.02 -0.71", "Se -1.61 -2.76 -0.71", "W 3.27 1.89 0.94", "W -3.28 1.89 0.94", "W 0.00 -3.78 0.94", "Se 3.31 0.01 2.63", "Se 1.66 2.86 2.63", "Se -1.67 2.86 2.63", "Se 1.64 -2.88 2.63", "Se -3.32 0.01 2.62", "Se -1.65 -2.88 2.62"], "highest_saddle": ["C 0.00 0.00 0.00", "Se 1.25 -0.26 1.45", "W -1.00 -1.47 -0.80", "W 1.21 1.52 -0.46", "Se 0.93 -0.43 -2.24", "Se -2.45 -0.51 1.11", "Se -0.67 2.42 1.12", "W -2.38 1.36 -0.57", "W 2.61 -1.35 -0.52", "Se -0.62 2.34 -2.15", "Se -0.71 -3.21 1.03", "Se -2.51 -0.39 -2.40", "Se 2.74 2.56 1.17", "Se -0.69 -3.37 -2.39", "Se 2.65 2.46 -2.27", "Se 2.58 -3.27 1.10", "W -4.04 -1.37 -0.63", "W 0.94 -4.19 -0.60", "W -0.67 4.32 -0.56", "Se 4.28 -0.39 1.11"]}, "notes_on_the_results": {"doubts": ["r²SCAN's barrier changed by -0.23 eV from the smaller supercell to the larger, so it may not be converged in the cell's size. The larger has twice as many layers but is only 15% wider, so the guest is hardly more dilute along them.", "The final single points moved r²SCAN's barrier by -0.13 eV, so it depends on the k-points, or on which electronic state a run finds.", "At the lowest form or the saddle a carrier is only weakly bound, and spreads over much of the supercell."]}, "warnings_in_any_run_including_those_set_aside": {"cutoff_below_recommended": "The cutoff of 420 eV is below the recommended 500 eV.", "lost_moment": "An atom or the cell lost its initial magnetic moment.", "neb_end_point": "The last end point has a residual force of 0.0669 eV/Å, so the barrier from this end point is underestimated.", "gap_may_close": "The band gap may be spurious or overestimated because this calculation uses exact exchange with too few k-points."}, "run_times": ["a first look at one charge, with several r²SCAN relaxations side by side, in our DFT code (73 atoms): 580 s on 16 vCPUs (AMD EPYC).", "a stretch of the search, which is many r²SCAN relaxations and elastic bands, in our DFT code, 3 runs (73 atoms): 346 to 6,290 s each on 16 vCPUs (AMD EPYC).", "r²SCAN single point, in our DFT code, 2 runs (73 atoms): 30 to 54 s each on 16 vCPUs (AMD EPYC).", "a stretch of the search, which is many r²SCAN relaxations and elastic bands, in our DFT code (193 atoms): 7,005 s on 32 vCPUs (AMD EPYC).", "r²SCAN single point, at the higher cutoff and on the finer mesh, in our DFT code, 2 runs (193 atoms): 623 to 705 s each on 16 vCPUs (AMD EPYC).", "relaxations in r²SCAN and then in HSE06, in our DFT code (73 atoms): 197 s on 16 vCPUs (AMD EPYC).", "elastic bands in r²SCAN and then in HSE06, with their ends' relaxations, in our DFT code (73 atoms): 1,830 s on 16 vCPUs (AMD EPYC).", "HSE06 single point, in our DFT code (73 atoms): 148 s on 16 vCPUs (AMD EPYC).", "r²SCAN single points that test a closed shell against spin-polarised states, in our DFT code (193 atoms): 1,293 s on 32 vCPUs (AMD EPYC).", "r²SCAN and HSE06 single points that test a closed shell against spin-polarised states, in our DFT code, 2 runs (73 atoms): 634 to 780 s each on 16 vCPUs (AMD EPYC)."]}